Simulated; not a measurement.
{"series": "A film of a polar (Pca2₁) fluorite-type crystal (001), 10 cation planes thick, at the polar bulk's lattice, between Mo(110) electrodes", "what_changes": "the film", "about": "These values are gathered from the members' own records, and the series may have further members that aren't given here. A pair of members is compared in the methods that have both. The methods disagree on it if two put it in opposite orders, each by more than any stated margin, and it's otherwise too close to tell if one is within that margin. Signs are counted likewise. A percentage is null where the mean size is within the margin. Agreement between methods doesn't show that they're right.", "quantities": [{"quantity": "the electron barrier at the top electrode, with the polarisation pointing towards it, with HSE06's band edges, in eV", "methods_and_checks": ["Each is a shorted, periodic stack at 0 K, relaxed in r²SCAN+rVV10 in VASP from one domain, with interfaces that the learned potential PET-MAD proposed. The other methods are single points on that structure. The electrodes are strained onto the film, by amounts and in cells that can differ between members. An alloy is one ordered arrangement. A stack with an electrode of pure Fe, Co or Ni has collinear spin, and any other has no spin, even if it's magnetic. A barrier is the distance from the Fermi level to the film's band edge, extrapolated to its outermost cations along the straight line of the electrostatic potential at its middle's atoms, whose slope is the field. In a polar (001) fluorite that line is fitted with a tail from each face, which falls to 31% a plane, so its field is the one that the middle would have without the faces' distortions. The values with HSE06's edges are r²SCAN+rVV10's, moved by HSE06's shift of the edge in the film's bulk, so for one bulk their changes are r²SCAN+rVV10's own. These ideal interfaces miss our marks against measured ones, which are rough, oxidised and full of defects. Our 52 barriers with HSE06's edges are a mean of 0.6 eV (28%) off, counting three that we couldn't calculate as wholly wrong, and their changes between electrodes 0.47 eV (94%), with 71% of signs right. In GaN the Fermi level always came out too near the valence band, by up to 1.2 eV. In our own tests, HSE06 in the whole stack differed from its edges alone by a mean of 0.15 eV, and by up to 0.7 (25%). An electrode twice as thick moved two stacks' barriers by up to 0.07 eV (3%), and Quantum ESPRESSO matched VASP's PBEsol barriers to a mean of 0.01 eV (under 1%). Faces of nearly the same energy can have very different barriers, and the search can miss a lower one. Between HfO₂, Hf₀.₅Zr₀.₅O₂ and ZrO₂ on one electrode, beyond the usual shift between those films, 30% of the barriers differed by over 0.25 eV (14% of their mean), and the worst by 2.5 eV, which can reverse the change on switching. So such a difference may come from the face that was found, and not from the film or electrode."], "members": [{"member": "HfO₂", "note": "Its cell has 79 Å², with an electrode strained by up to 2%.", "HSE06's edges on r²SCAN+rVV10's line-up": 2.79}, {"member": "Hf₀.₅Zr₀.₅O₂", "note": "Its cell has 79 Å², with an electrode strained by up to 3%. The film is reconstructed at the face that the polarisation points towards, which can move a barrier by several tenths of an eV.", "HSE06's edges on r²SCAN+rVV10's line-up": 1.92}, {"member": "ZrO₂", "note": "Its cell has 80 Å², with an electrode strained by up to 3%. The film is reconstructed at the face that the polarisation points towards, which can move a barrier by several tenths of an eV.", "HSE06's edges on r²SCAN+rVV10's line-up": 1.81}]}, {"quantity": "the electron barrier at the top electrode, with the polarisation pointing towards it, in eV", "methods_and_checks": ["Each is a shorted, periodic stack at 0 K, relaxed in r²SCAN+rVV10 in VASP from one domain, with interfaces that the learned potential PET-MAD proposed. The other methods are single points on that structure. The electrodes are strained onto the film, by amounts and in cells that can differ between members. An alloy is one ordered arrangement. A stack with an electrode of pure Fe, Co or Ni has collinear spin, and any other has no spin, even if it's magnetic. A barrier is the distance from the Fermi level to the film's band edge, extrapolated to its outermost cations along the straight line of the electrostatic potential at its middle's atoms, whose slope is the field. In a polar (001) fluorite that line is fitted with a tail from each face, which falls to 31% a plane, so its field is the one that the middle would have without the faces' distortions. These ideal interfaces miss our marks against measured ones, which are rough, oxidised and full of defects. Our 52 barriers with HSE06's edges are a mean of 0.6 eV (28%) off, counting three that we couldn't calculate as wholly wrong, and their changes between electrodes 0.47 eV (94%), with 71% of signs right. In GaN the Fermi level always came out too near the valence band, by up to 1.2 eV. In our own tests, HSE06 in the whole stack differed from its edges alone by a mean of 0.15 eV, and by up to 0.7 (25%). An electrode twice as thick moved two stacks' barriers by up to 0.07 eV (3%), and Quantum ESPRESSO matched VASP's PBEsol barriers to a mean of 0.01 eV (under 1%). Faces of nearly the same energy can have very different barriers, and the search can miss a lower one. Between HfO₂, Hf₀.₅Zr₀.₅O₂ and ZrO₂ on one electrode, beyond the usual shift between those films, 30% of the barriers differed by over 0.25 eV (14% of their mean), and the worst by 2.5 eV, which can reverse the change on switching. So such a difference may come from the face that was found, and not from the film or electrode."], "members": [{"member": "HfO₂", "note": "Its cell has 79 Å², with an electrode strained by up to 2%.", "r²SCAN+rVV10": 2.37, "PBEsol": 2.07, "LDA": 1.99, "RPBE": 2.2, "TASK": 2.86}, {"member": "Hf₀.₅Zr₀.₅O₂", "note": "Its cell has 79 Å², with an electrode strained by up to 3%. The film is reconstructed at the face that the polarisation points towards, which can move a barrier by several tenths of an eV.", "r²SCAN+rVV10": 1.49, "PBEsol": 1.26, "LDA": 1.21, "RPBE": 1.32, "TASK": 1.81}, {"member": "ZrO₂", "note": "Its cell has 80 Å², with an electrode strained by up to 3%. The film is reconstructed at the face that the polarisation points towards, which can move a barrier by several tenths of an eV.", "r²SCAN+rVV10": 1.4, "PBEsol": 1.17, "LDA": 1.13, "RPBE": 1.23, "TASK": 1.69}], "agreement": {"margin": 0.05, "all methods": {"on_each_member's_sign": {"agree": 3, "disagree": 0}, "on_each_pair's_order": {"agree": 3, "disagree": 0}}, "PBEsol against r²SCAN+rVV10": {"on_each_member's_sign": {"agree": 3, "disagree": 0}, "on_each_pair's_order": {"agree": 3, "disagree": 0}, "mean_difference": -0.253, "mean_absolute_difference_as_percent_of_the_mean_size": 14.4, "mean_absolute_difference_in_changes_between_members_as_percent_of_their_mean_size": 7.2}, "LDA against r²SCAN+rVV10": {"on_each_member's_sign": {"agree": 3, "disagree": 0}, "on_each_pair's_order": {"agree": 3, "disagree": 0}, "mean_difference": -0.31, "mean_absolute_difference_as_percent_of_the_mean_size": 17.7, "mean_absolute_difference_in_changes_between_members_as_percent_of_their_mean_size": 11.3}, "RPBE against r²SCAN+rVV10": {"on_each_member's_sign": {"agree": 3, "disagree": 0}, "on_each_pair's_order": {"agree": 3, "disagree": 0}, "mean_difference": -0.17, "mean_absolute_difference_as_percent_of_the_mean_size": 9.7, "mean_absolute_difference_in_changes_between_members_as_percent_of_their_mean_size": 0.0}, "TASK against r²SCAN+rVV10": {"on_each_member's_sign": {"agree": 3, "disagree": 0}, "on_each_pair's_order": {"agree": 3, "disagree": 0}, "mean_difference": 0.367, "mean_absolute_difference_as_percent_of_the_mean_size": 20.9, "mean_absolute_difference_in_changes_between_members_as_percent_of_their_mean_size": 20.6}}}, {"quantity": "the electron barrier at the top electrode, with the polarisation pointing away from it, with HSE06's band edges, in eV", "methods_and_checks": ["Each is a shorted, periodic stack at 0 K, relaxed in r²SCAN+rVV10 in VASP from one domain, with interfaces that the learned potential PET-MAD proposed. The other methods are single points on that structure. The electrodes are strained onto the film, by amounts and in cells that can differ between members. An alloy is one ordered arrangement. A stack with an electrode of pure Fe, Co or Ni has collinear spin, and any other has no spin, even if it's magnetic. A barrier is the distance from the Fermi level to the film's band edge, extrapolated to its outermost cations along the straight line of the electrostatic potential at its middle's atoms, whose slope is the field. In a polar (001) fluorite that line is fitted with a tail from each face, which falls to 31% a plane, so its field is the one that the middle would have without the faces' distortions. The values with HSE06's edges are r²SCAN+rVV10's, moved by HSE06's shift of the edge in the film's bulk, so for one bulk their changes are r²SCAN+rVV10's own. These ideal interfaces miss our marks against measured ones, which are rough, oxidised and full of defects. Our 52 barriers with HSE06's edges are a mean of 0.6 eV (28%) off, counting three that we couldn't calculate as wholly wrong, and their changes between electrodes 0.47 eV (94%), with 71% of signs right. In GaN the Fermi level always came out too near the valence band, by up to 1.2 eV. In our own tests, HSE06 in the whole stack differed from its edges alone by a mean of 0.15 eV, and by up to 0.7 (25%). An electrode twice as thick moved two stacks' barriers by up to 0.07 eV (3%), and Quantum ESPRESSO matched VASP's PBEsol barriers to a mean of 0.01 eV (under 1%). Faces of nearly the same energy can have very different barriers, and the search can miss a lower one. Between HfO₂, Hf₀.₅Zr₀.₅O₂ and ZrO₂ on one electrode, beyond the usual shift between those films, 30% of the barriers differed by over 0.25 eV (14% of their mean), and the worst by 2.5 eV, which can reverse the change on switching. So such a difference may come from the face that was found, and not from the film or electrode."], "members": [{"member": "HfO₂", "note": "Its cell has 79 Å², with an electrode strained by up to 2%.", "HSE06's edges on r²SCAN+rVV10's line-up": 2.35}, {"member": "Hf₀.₅Zr₀.₅O₂", "note": "Its cell has 79 Å², with an electrode strained by up to 3%. The film is reconstructed at the face that the polarisation points towards, which can move a barrier by several tenths of an eV.", "HSE06's edges on r²SCAN+rVV10's line-up": 2.04}, {"member": "ZrO₂", "note": "Its cell has 80 Å², with an electrode strained by up to 3%. The film is reconstructed at the face that the polarisation points towards, which can move a barrier by several tenths of an eV.", "HSE06's edges on r²SCAN+rVV10's line-up": 1.84}]}, {"quantity": "the electron barrier at the top electrode, with the polarisation pointing away from it, in eV", "methods_and_checks": ["Each is a shorted, periodic stack at 0 K, relaxed in r²SCAN+rVV10 in VASP from one domain, with interfaces that the learned potential PET-MAD proposed. The other methods are single points on that structure. The electrodes are strained onto the film, by amounts and in cells that can differ between members. An alloy is one ordered arrangement. A stack with an electrode of pure Fe, Co or Ni has collinear spin, and any other has no spin, even if it's magnetic. A barrier is the distance from the Fermi level to the film's band edge, extrapolated to its outermost cations along the straight line of the electrostatic potential at its middle's atoms, whose slope is the field. In a polar (001) fluorite that line is fitted with a tail from each face, which falls to 31% a plane, so its field is the one that the middle would have without the faces' distortions. These ideal interfaces miss our marks against measured ones, which are rough, oxidised and full of defects. Our 52 barriers with HSE06's edges are a mean of 0.6 eV (28%) off, counting three that we couldn't calculate as wholly wrong, and their changes between electrodes 0.47 eV (94%), with 71% of signs right. In GaN the Fermi level always came out too near the valence band, by up to 1.2 eV. In our own tests, HSE06 in the whole stack differed from its edges alone by a mean of 0.15 eV, and by up to 0.7 (25%). An electrode twice as thick moved two stacks' barriers by up to 0.07 eV (3%), and Quantum ESPRESSO matched VASP's PBEsol barriers to a mean of 0.01 eV (under 1%). Faces of nearly the same energy can have very different barriers, and the search can miss a lower one. Between HfO₂, Hf₀.₅Zr₀.₅O₂ and ZrO₂ on one electrode, beyond the usual shift between those films, 30% of the barriers differed by over 0.25 eV (14% of their mean), and the worst by 2.5 eV, which can reverse the change on switching. So such a difference may come from the face that was found, and not from the film or electrode."], "members": [{"member": "HfO₂", "note": "Its cell has 79 Å², with an electrode strained by up to 2%.", "r²SCAN+rVV10": 1.92, "PBEsol": 1.65, "LDA": 1.57, "RPBE": 1.78, "TASK": 2.39}, {"member": "Hf₀.₅Zr₀.₅O₂", "note": "Its cell has 79 Å², with an electrode strained by up to 3%. The film is reconstructed at the face that the polarisation points towards, which can move a barrier by several tenths of an eV.", "r²SCAN+rVV10": 1.61, "PBEsol": 1.37, "LDA": 1.32, "RPBE": 1.43, "TASK": 1.93}, {"member": "ZrO₂", "note": "Its cell has 80 Å², with an electrode strained by up to 3%. The film is reconstructed at the face that the polarisation points towards, which can move a barrier by several tenths of an eV.", "r²SCAN+rVV10": 1.43, "PBEsol": 1.2, "LDA": 1.16, "RPBE": 1.25, "TASK": 1.71}], "agreement": {"margin": 0.05, "all methods": {"on_each_member's_sign": {"agree": 3, "disagree": 0}, "on_each_pair's_order": {"agree": 3, "disagree": 0}}, "PBEsol against r²SCAN+rVV10": {"on_each_member's_sign": {"agree": 3, "disagree": 0}, "on_each_pair's_order": {"agree": 3, "disagree": 0}, "mean_difference": -0.247, "mean_absolute_difference_as_percent_of_the_mean_size": 14.9, "mean_absolute_difference_in_changes_between_members_as_percent_of_their_mean_size": 8.2}, "LDA against r²SCAN+rVV10": {"on_each_member's_sign": {"agree": 3, "disagree": 0}, "on_each_pair's_order": {"agree": 3, "disagree": 0}, "mean_difference": -0.303, "mean_absolute_difference_as_percent_of_the_mean_size": 18.3, "mean_absolute_difference_in_changes_between_members_as_percent_of_their_mean_size": 16.3}, "RPBE against r²SCAN+rVV10": {"on_each_member's_sign": {"agree": 3, "disagree": 0}, "on_each_pair's_order": {"agree": 3, "disagree": 0}, "mean_difference": -0.167, "mean_absolute_difference_as_percent_of_the_mean_size": 10.1, "mean_absolute_difference_in_changes_between_members_as_percent_of_their_mean_size": 8.2}, "TASK against r²SCAN+rVV10": {"on_each_member's_sign": {"agree": 3, "disagree": 0}, "on_each_pair's_order": {"agree": 3, "disagree": 0}, "mean_difference": 0.357, "mean_absolute_difference_as_percent_of_the_mean_size": 21.6, "mean_absolute_difference_in_changes_between_members_as_percent_of_their_mean_size": 38.8}}}, {"quantity": "the upward polarisation in the film's middle, as a share of the bulk's at the same strain, after relaxing from the upward state", "methods_and_checks": ["Each is a shorted, periodic stack at 0 K, relaxed in r²SCAN+rVV10 in VASP from one domain, with interfaces that the learned potential PET-MAD proposed. The other methods are single points on that structure. The electrodes are strained onto the film, by amounts and in cells that can differ between members. An alloy is one ordered arrangement. A stack with an electrode of pure Fe, Co or Ni has collinear spin, and any other has no spin, even if it's magnetic. The barriers' changes on switching also miss our mark. Eight are a mean of 0.7 eV (130%) from measured ones, which is worse than guessing no change. SrRuO₃'s screening length on BaTiO₃ is 2.1 and 3.4 times two measured ones. An electrode twice as thick moved two stacks' changes by 0.05 eV (14 and 10%). Faces of nearly the same energy can have very different barriers, and the search can miss a lower one. Between HfO₂, Hf₀.₅Zr₀.₅O₂ and ZrO₂ on one electrode, beyond the usual shift between those films, 30% of the barriers differed by over 0.25 eV (14% of their mean), and the worst by 2.5 eV, which can reverse the change on switching. So such a difference may come from the face that was found, and not from the film or electrode."], "members": [{"member": "HfO₂", "note": "Its cell has 79 Å², with an electrode strained by up to 2%.", "r²SCAN+rVV10": 1.04}, {"member": "Hf₀.₅Zr₀.₅O₂", "note": "Its cell has 79 Å², with an electrode strained by up to 3%. The film is reconstructed at the face that the polarisation points towards, which can move a barrier by several tenths of an eV.", "r²SCAN+rVV10": 0.98}, {"member": "ZrO₂", "note": "Its cell has 80 Å², with an electrode strained by up to 3%. The film is reconstructed at the face that the polarisation points towards, which can move a barrier by several tenths of an eV.", "r²SCAN+rVV10": 0.99}]}, {"quantity": "the top electrode's electron barrier with the polarisation pointing away from it, less that with it pointing towards it, in eV", "methods_and_checks": ["Each is a shorted, periodic stack at 0 K, relaxed in r²SCAN+rVV10 in VASP from one domain, with interfaces that the learned potential PET-MAD proposed. The other methods are single points on that structure. The electrodes are strained onto the film, by amounts and in cells that can differ between members. An alloy is one ordered arrangement. A stack with an electrode of pure Fe, Co or Ni has collinear spin, and any other has no spin, even if it's magnetic. A barrier is the distance from the Fermi level to the film's band edge, extrapolated to its outermost cations along the straight line of the electrostatic potential at its middle's atoms, whose slope is the field. In a polar (001) fluorite that line is fitted with a tail from each face, which falls to 31% a plane, so its field is the one that the middle would have without the faces' distortions. A cubic electrode on a perovskite starts from one registry in both polarities, and otherwise each polarity has its own lowest interfaces. A change in their bonding can outweigh the imperfect screening, and reverse the sign. The barriers' changes on switching also miss our mark. Eight are a mean of 0.7 eV (130%) from measured ones, which is worse than guessing no change. SrRuO₃'s screening length on BaTiO₃ is 2.1 and 3.4 times two measured ones. An electrode twice as thick moved two stacks' changes by 0.05 eV (14 and 10%). Faces of nearly the same energy can have very different barriers, and the search can miss a lower one. Between HfO₂, Hf₀.₅Zr₀.₅O₂ and ZrO₂ on one electrode, beyond the usual shift between those films, 30% of the barriers differed by over 0.25 eV (14% of their mean), and the worst by 2.5 eV, which can reverse the change on switching. So such a difference may come from the face that was found, and not from the film or electrode."], "members": [{"member": "HfO₂", "note": "Its cell has 79 Å², with an electrode strained by up to 2%.", "r²SCAN+rVV10": -0.45, "PBEsol": -0.42, "LDA": -0.42, "RPBE": -0.42, "TASK": -0.48}, {"member": "Hf₀.₅Zr₀.₅O₂", "note": "Its cell has 79 Å², with an electrode strained by up to 3%. The film is reconstructed at the face that the polarisation points towards, which can move a barrier by several tenths of an eV.", "r²SCAN+rVV10": 0.12, "PBEsol": 0.11, "LDA": 0.11, "RPBE": 0.11, "TASK": 0.12}, {"member": "ZrO₂", "note": "Its cell has 80 Å², with an electrode strained by up to 3%. The film is reconstructed at the face that the polarisation points towards, which can move a barrier by several tenths of an eV.", "r²SCAN+rVV10": 0.03, "PBEsol": 0.03, "LDA": 0.03, "RPBE": 0.02, "TASK": 0.02}], "agreement": {"margin": 0.05, "all methods": {"on_each_member's_sign": {"agree": 2, "disagree": 0, "too_close_to_tell": 1}, "on_each_pair's_order": {"agree": 3, "disagree": 0}}, "PBEsol against r²SCAN+rVV10": {"on_each_member's_sign": {"agree": 2, "disagree": 0, "too_close_to_tell": 1}, "on_each_pair's_order": {"agree": 3, "disagree": 0}, "mean_difference": 0.00667, "mean_absolute_difference_as_percent_of_the_mean_size": 6.7, "mean_absolute_difference_in_changes_between_members_as_percent_of_their_mean_size": 7.0}, "LDA against r²SCAN+rVV10": {"on_each_member's_sign": {"agree": 2, "disagree": 0, "too_close_to_tell": 1}, "on_each_pair's_order": {"agree": 3, "disagree": 0}, "mean_difference": 0.00667, "mean_absolute_difference_as_percent_of_the_mean_size": 6.7, "mean_absolute_difference_in_changes_between_members_as_percent_of_their_mean_size": 7.0}, "RPBE against r²SCAN+rVV10": {"on_each_member's_sign": {"agree": 2, "disagree": 0, "too_close_to_tell": 1}, "on_each_pair's_order": {"agree": 3, "disagree": 0}, "mean_difference": 0.00333, "mean_absolute_difference_as_percent_of_the_mean_size": 8.3, "mean_absolute_difference_in_changes_between_members_as_percent_of_their_mean_size": 7.0}, "TASK against r²SCAN+rVV10": {"on_each_member's_sign": {"agree": 2, "disagree": 0, "too_close_to_tell": 1}, "on_each_pair's_order": {"agree": 3, "disagree": 0}, "mean_difference": -0.0133, "mean_absolute_difference_as_percent_of_the_mean_size": 6.7, "mean_absolute_difference_in_changes_between_members_as_percent_of_their_mean_size": 5.3}}}, {"quantity": "the top electrode's effective screening length, in Å", "methods_and_checks": ["Each is a shorted, periodic stack at 0 K, relaxed in r²SCAN+rVV10 in VASP from one domain, with interfaces that the learned potential PET-MAD proposed. The other methods are single points on that structure. The electrodes are strained onto the film, by amounts and in cells that can differ between members. An alloy is one ordered arrangement. A stack with an electrode of pure Fe, Co or Ni has collinear spin, and any other has no spin, even if it's magnetic. A barrier is the distance from the Fermi level to the film's band edge, extrapolated to its outermost cations along the straight line of the electrostatic potential at its middle's atoms, whose slope is the field. In a polar (001) fluorite that line is fitted with a tail from each face, which falls to 31% a plane, so its field is the one that the middle would have without the faces' distortions. The effective screening length is ε₀ times the barrier's change on switching, over the displacement field's. A cubic electrode on a perovskite starts from one registry in both polarities, and otherwise each polarity has its own lowest interfaces. A change in their bonding can outweigh the imperfect screening, and reverse the sign. The barriers' changes on switching also miss our mark. Eight are a mean of 0.7 eV (130%) from measured ones, which is worse than guessing no change. SrRuO₃'s screening length on BaTiO₃ is 2.1 and 3.4 times two measured ones. An electrode twice as thick moved two stacks' changes by 0.05 eV (14 and 10%). Faces of nearly the same energy can have very different barriers, and the search can miss a lower one. Between HfO₂, Hf₀.₅Zr₀.₅O₂ and ZrO₂ on one electrode, beyond the usual shift between those films, 30% of the barriers differed by over 0.25 eV (14% of their mean), and the worst by 2.5 eV, which can reverse the change on switching. So such a difference may come from the face that was found, and not from the film or electrode."], "members": [{"member": "HfO₂", "note": "Its cell has 79 Å², with an electrode strained by up to 2%.", "r²SCAN+rVV10": -0.034}, {"member": "Hf₀.₅Zr₀.₅O₂", "note": "Its cell has 79 Å², with an electrode strained by up to 3%. The film is reconstructed at the face that the polarisation points towards, which can move a barrier by several tenths of an eV.", "r²SCAN+rVV10": 0.01}, {"member": "ZrO₂", "note": "Its cell has 80 Å², with an electrode strained by up to 3%. The film is reconstructed at the face that the polarisation points towards, which can move a barrier by several tenths of an eV.", "r²SCAN+rVV10": 0.003}]}, {"quantity": "the field along the polarisation, in MV/cm", "methods_and_checks": ["Each is a shorted, periodic stack at 0 K, relaxed in r²SCAN+rVV10 in VASP from one domain, with interfaces that the learned potential PET-MAD proposed. The other methods are single points on that structure. The electrodes are strained onto the film, by amounts and in cells that can differ between members. An alloy is one ordered arrangement. A stack with an electrode of pure Fe, Co or Ni has collinear spin, and any other has no spin, even if it's magnetic. A barrier is the distance from the Fermi level to the film's band edge, extrapolated to its outermost cations along the straight line of the electrostatic potential at its middle's atoms, whose slope is the field. In a polar (001) fluorite that line is fitted with a tail from each face, which falls to 31% a plane, so its field is the one that the middle would have without the faces' distortions. A cubic electrode on a perovskite starts from one registry in both polarities, and otherwise each polarity has its own lowest interfaces. A change in their bonding can outweigh the imperfect screening, and reverse the sign. The barriers' changes on switching also miss our mark. Eight are a mean of 0.7 eV (130%) from measured ones, which is worse than guessing no change. SrRuO₃'s screening length on BaTiO₃ is 2.1 and 3.4 times two measured ones. An electrode twice as thick moved two stacks' changes by 0.05 eV (14 and 10%). Faces of nearly the same energy can have very different barriers, and the search can miss a lower one. Between HfO₂, Hf₀.₅Zr₀.₅O₂ and ZrO₂ on one electrode, beyond the usual shift between those films, 30% of the barriers differed by over 0.25 eV (14% of their mean), and the worst by 2.5 eV, which can reverse the change on switching. So such a difference may come from the face that was found, and not from the film or electrode."], "members": [{"member": "HfO₂", "note": "Its cell has 79 Å², with an electrode strained by up to 2%.", "r²SCAN+rVV10": 1.98, "PBEsol": 1.87, "LDA": 1.87, "RPBE": 1.88, "TASK": 2.12}, {"member": "Hf₀.₅Zr₀.₅O₂", "note": "Its cell has 79 Å², with an electrode strained by up to 3%. The film is reconstructed at the face that the polarisation points towards, which can move a barrier by several tenths of an eV.", "r²SCAN+rVV10": -0.53, "PBEsol": -0.48, "LDA": -0.48, "RPBE": -0.47, "TASK": -0.53}, {"member": "ZrO₂", "note": "Its cell has 80 Å², with an electrode strained by up to 3%. The film is reconstructed at the face that the polarisation points towards, which can move a barrier by several tenths of an eV.", "r²SCAN+rVV10": -0.14, "PBEsol": -0.12, "LDA": -0.14, "RPBE": -0.1, "TASK": -0.11}], "agreement": {"margin": 0.3, "all methods": {"on_each_member's_sign": {"agree": 2, "disagree": 0, "too_close_to_tell": 1}, "on_each_pair's_order": {"agree": 3, "disagree": 0}}, "PBEsol against r²SCAN+rVV10": {"on_each_member's_sign": {"agree": 2, "disagree": 0, "too_close_to_tell": 1}, "on_each_pair's_order": {"agree": 3, "disagree": 0}, "mean_difference": -0.0133, "mean_absolute_difference_as_percent_of_the_mean_size": 6.8, "mean_absolute_difference_in_changes_between_members_as_percent_of_their_mean_size": 6.4}, "LDA against r²SCAN+rVV10": {"on_each_member's_sign": {"agree": 2, "disagree": 0, "too_close_to_tell": 1}, "on_each_pair's_order": {"agree": 3, "disagree": 0}, "mean_difference": -0.02, "mean_absolute_difference_as_percent_of_the_mean_size": 6.0, "mean_absolute_difference_in_changes_between_members_as_percent_of_their_mean_size": 6.4}, "RPBE against r²SCAN+rVV10": {"on_each_member's_sign": {"agree": 2, "disagree": 0, "too_close_to_tell": 1}, "on_each_pair's_order": {"agree": 3, "disagree": 0}, "mean_difference": 0.0, "mean_absolute_difference_as_percent_of_the_mean_size": 7.5, "mean_absolute_difference_in_changes_between_members_as_percent_of_their_mean_size": 6.4}, "TASK against r²SCAN+rVV10": {"on_each_member's_sign": {"agree": 2, "disagree": 0, "too_close_to_tell": 1}, "on_each_pair's_order": {"agree": 3, "disagree": 0}, "mean_difference": 0.0567, "mean_absolute_difference_as_percent_of_the_mean_size": 6.4, "mean_absolute_difference_in_changes_between_members_as_percent_of_their_mean_size": 5.6}}}]}